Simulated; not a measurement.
{"material": "I-4 Ti₃Ge(100) on P2₁/c Pd₇Se₂(10-1)", "family": "joints between two conductors", "design": {"substrate": "Pd7Se2", "film": "Ti3Ge", "fit": 1}, "method": "One abrupt interface between two stoichiometric slabs in vacuum, at 0 K, with the film strained to the substrate. Indices are on the axes of each space group's standard setting. Each crystal was relaxed beforehand in r²SCAN+rVV10 in VASP. The learned potential PET-MAD ranked its faces and endings, and with D3 chose the arrangement, and but for magnetic metals and some other magnets set the film's thinning and inner displacements and each slab's far face, which DFT holds as they are. r²SCAN+rVV10 in our DFT code (PAW, 480 eV, dipole correction) relaxed up to 6 Å on each side of the interface, and the same atoms of each slab alone, for up to three pairs of endings. The values are those of the pair with the highest work of separation less the cost of its two cuts, which is the potential's less what the bare slabs gain in DFT.", "check_against_measurements": {"summary": "The works were compared with published values for 30 pairs. The 6 pairs of solid elements, whose values rest on estimated surface energies, were 0.27 J/m² off (root mean square), but the 24 of a metal on a carbide, nitride or boride, mostly measured as liquid drops and then raised by 28% (the median by which the solid metals' calculated surface energies exceed their liquids' measured surface tensions), were 1.3 J/m² too high on average, and their differences hardly beat predicting none (1.15 against 1.26 J/m²). The work functions of 41 faces, nearly all of elements, were 0.31 eV off, and 0.11 eV too low on average. Works between other compounds, and the distance, are unchecked. About a fifth of the library was added after this comparison: most of its magnets, ordered alloys and semimetals, every crystal of over 24 atoms, and those with Pr, Nd or a noble gas.", "properties": {"work of separation": {"bar": "missed, with an error in a change of 1.18 J/m², against a bar of 0.45 and 1.44 for predicting no change", "least_change_taken_as_resolved": "1.45 J/m²"}, "contact potential": {"bar": "missed, with an error in a change of 0.41 eV, against a bar of 0.30 and 0.82 for predicting no change", "least_change_taken_as_resolved": "0.45 eV"}}}, "warnings": ["Nothing tests how far the two crystals would react in time, or whether this interface could be grown. Other faces, endings or oxygen contents can give very different values."], "caution": "Some of these results are doubtful; see the notes after them.", "substrate": {"formula": "Pd7Se2", "space_group": "P2_1/c", "lattice_lengths_A": [5.568, 5.364, 9.458], "face": "(10-1)", "cells_in_the_ending": 1, "outer_planes_before_relaxing": "Pd, Se at 0.5 Å, Pd₃ at 1.0 Å, Pd₃ at 1.4 Å", "on_the_relaxed_bare_face": "each element's outermost atom lies at a depth of 0.0 Å for Pd and 0.1 Å for Se", "bare_work_function_eV": 5.03}, "film": {"formula": "Ti3Ge", "space_group": "I-4", "lattice_lengths_A": [10.184, 10.184, 5.129], "face": "(100)", "cells_in_the_ending": 1, "outer_planes_before_relaxing": "Ti₂, TiGe at 0.8 Å, TiGe at 1.4 Å, Ti₂ at 2.1 Å", "on_the_relaxed_bare_face": "each element's outermost atom lies at a depth of 0.0 Å for Ti and 0.5 Å for Ge", "note": "The lattice lengths are the unstrained crystal's, and the bare levels the strained film's.", "bare_work_function_eV": 3.4}, "fit": "1 cell of Ti₃Ge(100) on 1 of Pd₇Se₂(10-1), with [001] along [010], in 57.2 Å² and 93 atoms; the film is strained by +4.7% and +4.6% in the plane and −4.5% along its normal", "values": {"work_of_separation_J_per_m2": 4.14, "shortest_distance_across_A": 2.37, "contact_potential_eV": -1.63}, "standard_errors": {"work_of_separation_J_per_m2": 0.05, "contact_potential_eV": 0.23, "shortest_distance_across_A": 0.05}, "definitions": {"work_of_separation_J_per_m2": "The energy to part the interface into two relaxed slabs, with the film still strained.", "shortest_distance_across_A": "The shortest distance between an atom of the substrate and one of the film.", "contact_potential_eV": "The film's work function less the substrate's, on the bare faces that join.", "standard_errors": "Rough allowances for tied endings, a field in a slab, charge in r²SCAN's bands or a semimetal's gap on the k-mesh. They aren't statistical, and leave out the method's own error."}, "search": ["the learned potential PET-MAD, with D3's dispersion, relaxed 108 placings of 9 pairs of endings, and has a work of separation of 4.30 J/m² for this one", "Pd₇Se₂ ends, before relaxing and in one cell of its face, in Pd, Se at 0.5 Å, Pd₃ at 1.0 Å, Pd₃ at 1.4 Å", "Ti₃Ge ends, before relaxing and in one cell of its face, in Ti₂, TiGe at 0.8 Å, TiGe at 1.4 Å, Ti₂ at 2.1 Å"], "other_endings": ["in the same DFT with Ti₃Ge ending in TiGe, Ti₂ at 0.7 Å, Ti at 1.2 Å, TiGe at 1.7 Å, which ranks 0.01 J/m² behind: contact potential −1.18 eV and work of separation 4.05 J/m², with a bare work function of 3.85 eV for Ti₃Ge and Ti–Pd nearest across (its joined cell's furthest atom, of Pd, moved 2.04 Å; less sure, for a rearranged joined cell)", "in the same DFT with Ti₃Ge ending in Ti, TiGe at 0.5 Å, Ti at 0.7 Å, TiGe at 1.5 Å, which ranks 0.10 J/m² behind: contact potential −1.33 eV and work of separation 4.04 J/m², with a bare work function of 3.70 eV for Ti₃Ge and Ti–Pd nearest across (its joined cell's furthest atom, of Pd, moved 1.08 Å)", "another pair of endings ties with the first, in this ranking or in the potential's alone, so its values could have come first"], "bonding": "shortest distance across 2.37 Å (Ti–Se, the film's atom first); contacts within 1.17 times their covalent radii and 0.7 Å of both atoms' shortest: Ti–Se 8.7 per nm² at 2.37–2.71 Å, Ti–Pd 29.7 per nm² at 2.38–3.04 Å, Ge–Pd 8.7 per nm² at 2.47–2.81 Å", "structure": {"cell_A": [[5.364, 0.0, 0.0], [0.0, 10.662, 0.0], [0.0, 0.0, 40.32]], "symbols": "Se Pd Pd Pd Pd Pd Pd Se Pd Se Pd Pd Pd Pd Pd Pd Se Pd Se Pd Pd Pd Pd Pd Pd Se Pd Se Pd Pd Pd Pd Pd Pd Se Pd Se Pd Pd Pd Pd Pd Pd Se Pd Ti Ti Ge Ti Ti Ge Ti Ti Ti Ti Ge Ti Ti Ge Ti Ti Ti Ti Ge Ti Ti Ge Ti Ti Ti Ti Ge Ti Ti Ge Ti Ti Ti Ti Ge Ti Ti Ge Ti Ti Ti Ti Ge Ti Ti Ge Ti Ti", "substrate_atoms": 45, "positions_from_the_learned_potential_A": [[3.91, 5.78, 7.28], [4.92, 3.08, 7.84], [4.55, 0.15, 7.86], [2.04, 7.18, 8.03], [4.73, 8.04, 8.24], [2.29, 4.17, 8.14], [2.0, 1.36, 8.42], [1.34, 9.57, 8.09], [0.09, 5.48, 9.13], [4.12, 1.71, 9.66], [2.95, 9.52, 9.97], [3.31, 6.74, 10.35], [0.85, 2.97, 10.33], [3.54, 3.95, 10.58], [0.33, 10.63, 10.46], [0.64, 7.83, 10.81], [1.47, 5.25, 11.13], [2.66, 1.37, 11.59], [3.95, 8.42, 12.06], [4.83, 5.65, 12.51], [4.93, 2.8, 12.7], [1.84, 9.56, 12.71], [4.52, 10.62, 13.0], [2.25, 6.71, 13.0], [2.15, 3.86, 13.2], [1.22, 1.17, 13.54], [5.32, 8.05, 14.05], [4.15, 4.28, 14.58], [3.18, 1.66, 14.94], [3.15, 9.3, 15.14], [0.84, 5.54, 15.02], [3.48, 6.47, 15.55], [0.41, 2.63, 15.51], [0.71, 10.48, 15.7], [1.4, 7.76, 16.02], [2.52, 4.0, 16.55], [3.95, 0.23, 16.85], [4.71, 7.95, 17.54], [5.08, 4.84, 17.36], [2.02, 1.59, 17.84], [4.77, 2.2, 18.07], [2.27, 9.45, 17.94], [2.19, 6.66, 18.32], [0.83, 4.38, 19.64], [5.31, 10.28, 18.99], [3.26, 5.33, 33.04], [1.83, 7.98, 32.31], [0.59, 5.46, 32.73], [4.4, 2.02, 32.46], [1.9, 3.32, 31.8], [3.38, 10.11, 32.06], [4.43, 7.36, 31.68], [0.65, 10.33, 31.3], [4.36, 4.15, 30.8], [2.16, 6.09, 30.55], [0.45, 2.0, 30.09], [3.14, 1.35, 30.1], [3.17, 8.86, 29.63], [0.52, 8.2, 29.67], [2.15, 3.95, 29.0], [4.44, 6.07, 28.76], [0.63, 10.6, 28.47], [4.48, 2.76, 27.9], [3.35, 0.11, 27.79], [1.94, 6.99, 27.74], [4.63, 8.46, 27.07], [0.67, 4.69, 27.01], [1.8, 2.05, 26.91], [3.32, 4.87, 26.37], [1.7, 9.44, 26.03], [4.87, 0.85, 25.78], [3.15, 7.33, 25.22], [0.47, 6.65, 25.25], [0.46, 3.48, 24.69], [3.14, 2.79, 24.72], [4.86, 9.27, 24.22], [1.68, 0.72, 23.97], [3.31, 5.2, 23.61], [1.82, 8.02, 22.98], [0.71, 5.42, 22.99], [4.59, 1.64, 22.86], [1.89, 3.08, 22.06], [3.29, 10.05, 22.25], [4.53, 7.35, 22.14], [0.59, 10.18, 21.65], [4.43, 4.04, 21.38], [2.32, 5.97, 20.98], [0.45, 1.72, 20.35], [3.18, 1.13, 20.27], [3.4, 8.68, 20.04], [0.78, 8.11, 20.16], [3.06, 3.84, 18.91], [4.58, 6.23, 19.37]], "relaxed_positions_A": [[3.91, 5.78, 7.28], [4.92, 3.08, 7.84], [4.55, 0.15, 7.86], [2.04, 7.18, 8.03], [4.73, 8.04, 8.24], [2.29, 4.17, 8.14], [2.0, 1.36, 8.42], [1.34, 9.57, 8.09], [0.09, 5.48, 9.13], [4.12, 1.71, 9.66], [2.95, 9.52, 9.97], [3.31, 6.74, 10.35], [0.85, 2.97, 10.33], [3.54, 3.95, 10.58], [0.33, 10.63, 10.46], [0.64, 7.83, 10.81], [1.47, 5.25, 11.13], [2.66, 1.37, 11.59], [3.95, 8.42, 12.06], [4.83, 5.65, 12.51], [4.93, 2.8, 12.7], [1.84, 9.56, 12.71], [4.52, 10.62, 13.0], [2.25, 6.71, 13.0], [2.15, 3.86, 13.2], [1.19, 1.18, 13.52], [5.36, 8.07, 14.03], [4.19, 4.32, 14.56], [3.1, 1.64, 14.91], [3.32, 9.39, 15.22], [0.82, 5.64, 15.09], [3.47, 6.54, 15.54], [0.24, 2.59, 15.63], [0.85, 10.49, 15.72], [1.46, 7.92, 16.01], [2.48, 4.0, 16.42], [4.13, 0.45, 16.83], [4.79, 7.84, 17.6], [5.04, 4.81, 17.36], [2.05, 1.63, 17.79], [4.82, 2.3, 18.38], [2.55, 9.58, 18.0], [2.24, 6.67, 18.28], [0.92, 4.3, 19.97], [5.39, 10.22, 18.91], [3.25, 5.23, 33.13], [1.83, 7.89, 32.4], [0.58, 5.36, 32.82], [4.4, 1.92, 32.54], [1.89, 3.23, 31.89], [3.37, 10.01, 32.15], [4.42, 7.27, 31.77], [0.65, 10.23, 31.39], [4.35, 4.05, 30.89], [2.16, 6.0, 30.64], [0.44, 1.91, 30.18], [3.14, 1.25, 30.18], [3.16, 8.76, 29.72], [0.51, 8.11, 29.76], [2.14, 3.85, 29.09], [4.43, 5.98, 28.85], [0.62, 10.5, 28.55], [4.47, 2.66, 27.99], [3.34, 0.01, 27.88], [1.93, 6.9, 27.83], [4.62, 8.36, 27.15], [0.66, 4.59, 27.1], [1.79, 1.95, 26.99], [3.31, 4.78, 26.46], [1.69, 9.34, 26.11], [4.86, 0.76, 25.86], [3.14, 7.23, 25.3], [0.46, 6.56, 25.33], [0.46, 3.38, 24.77], [3.13, 2.7, 24.8], [4.85, 9.18, 24.29], [1.65, 0.62, 24.06], [3.28, 5.14, 23.64], [1.84, 7.93, 23.11], [0.68, 5.32, 23.05], [4.55, 1.51, 22.96], [1.84, 2.98, 22.15], [3.29, 9.93, 22.26], [4.56, 7.29, 22.14], [0.6, 9.99, 21.72], [4.31, 3.79, 21.3], [2.38, 6.0, 21.04], [0.38, 1.52, 20.53], [3.11, 1.05, 20.26], [3.44, 8.59, 20.04], [0.8, 8.05, 20.05], [2.91, 3.87, 18.77], [4.64, 6.1, 19.37]], "largest_force_eV_per_A": 0.03}, "notes_on_the_results": {"warnings": ["The joined cell has rearranged, moving an atom of Se in Pd₇Se₂ by 1.6 Å, and another search could end elsewhere.", "The crystals have begun to react or mix, and the values include that. These atoms have lost at least half of their shortest bonds to their own crystal, and are bonded to the other: 1 Se of Pd₇Se₂ (from Pd to Ti).", "In the joined cell, through much of the slab of Ti₃Ge, some distances between neighbours have changed by about 0.3 Å beyond any strain, so it may no longer have the structure that is named."]}, "run_times": ["structure search with the learned potential PET-MAD and D3 (93 atoms): 575 s on 16 vCPUs (AMD EPYC).", "r²SCAN+rVV10 relaxation of a slab in our DFT code, 7 runs (45 to 93 atoms): 72 to 396 s each on 16 vCPUs (AMD EPYC).", "r²SCAN+rVV10 single point of a slab in our DFT code, 7 runs (45 to 93 atoms): 57 to 292 s each on 16 vCPUs (AMD EPYC)."]}